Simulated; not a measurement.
{"formula": "InVO4", "space_group": "Cmcm", "property": "spin–orbit splittings at the band edges", "method": {"name": "r²SCAN with spin–orbit coupling", "program": "dft", "known_error": "In our tests on 11 semiconductors with no atom heavier than tellurium, r²SCAN's split-off energies were typically 5% under the measured ones (in Carrier and Wei, arXiv:cond-mat/0403409), while its gaps are usually too narrow, and its spin splittings have had only one test against measurement (Sakano et al., arXiv:1205.3005)."}, "notes": ["The bands, and so the gap, were made self-consistent with spin–orbit coupling, with no atom moved.", "The crystal has an inversion, which with time reversal keeps every level twofold, so no band's spins are split.", "Coordinates of k are in the reciprocal axes of the conventional cell.", "The remaining notes are on the crystal's structure and ground state.", "In our tests on thirteen oxides of pentavalent V, the gap in r²SCAN was from 13% narrower than the measured one to 30% wider, and more often wider."], "structure": {"cell": {"a": 5.745, "b": 8.523, "c": 6.645}, "sites": [["In", "4a", 0, 0, 0], ["V", "4c", 0, 0.3599, 0.25], ["O", "8f", 0, 0.248, 0.0458], ["O", "8g", 0.2431, 0.9752, 0.25]], "relaxed_in": "r²SCAN", "starting_structure": "a measured one from the Crystallography Open Database"}, "values": {"r²SCAN_gap_without_the_coupling_eV": 3.6, "r²SCAN_gap_with_the_coupling_eV": 3.6, "valence_top_at": "zone-boundary point k = (0, 1, 0)", "conduction_bottom_at": "zone-boundary point k = (0, 1, 0)", "valence_spin_splitting_meV": 0, "valence_spin_splitting_coefficient_α_eV_Å": 0, "conduction_spin_splitting_meV": 0, "conduction_spin_splitting_coefficient_α_eV_Å": 0}, "ground_state": {"method": "r²SCAN", "program": "dft", "energy_above_hull_meV_per_atom": 0, "magnetic_order": "none"}, "notes_on_the_results": {"notes": ["Without the coupling, the valence edge at the zone-boundary point k = (0, 1, 0) has three levels within 146 meV. With it, the second pair of levels there lies 112 meV lower than the first, and the third 150 meV lower. The closest fit to one threefold level has a split-off energy of 27 meV. That doesn't count as a value, since unrelated levels can fit so small an energy by chance.", "Without the coupling, the conduction edge isn't a threefold level that lies clear of the other bands, so it gets no split-off energy."]}, "run_times": {"this_property": ["r²SCAN+SOC single point with band energies (12 atoms, 60 k-points, with a search for the band edges): 61 s on 16 vCPUs (Intel Xeon)."]}}